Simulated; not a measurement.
{"material": "amorphous Ti₅₃Ta₃₀Nb₁₁Si₆ oxide", "nominal_atomic_percent": {"Nb": 3.43, "O": 68.8, "Si": 1.87, "Ta": 9.36, "Ti": 16.54}, "how_its_cells_were_made": "The learned potential PET-MAD-S 1.6 cooled 6 melts of about 98 atoms (starting temperature 3600 to 4300 K) at 79 to 95 K/ps, with its pressure corrected to DFT's, to 45% of their starting temperature, and then to 300 K in a few ps. VASP, in r²SCAN+rVV10 without spin, then relaxed each glass's atoms and volume at 0 K. Springs kept the hot anions from pairing. So fast a quench leaves more disorder than a real glass has, and the composition may really crystallise or unmix.", "cell": "Number 3 of 6. One cell's values scatter about the glass's.", "atoms_in_the_cell": {"Nb": 4, "O": 71, "Si": 1, "Ta": 10, "Ti": 17}, "structure": {"method": "A learned potential's quench, last relaxed in r²SCAN+rVV10 by our DFT code.", "cubic_cell_side_angstrom": 10.749, "positions_angstrom": {"Nb": [[2.48, 9.05, 1.3], [1.4, 5.61, 1.11], [5.44, 4.76, 9.27], [2.03, 0.35, 6.9]], "O": [[8.35, 1.28, 1.92], [3.82, 6.15, 9.21], [9.01, 5.86, 3.83], [7.52, 3.94, 6.15], [0.25, 4.94, 5.51], [0.93, 6.99, 7.57], [4.2, 3.57, 8.44], [9.61, 4.17, 7.92], [5.07, 7.26, 2.16], [6.11, 1.3, 8.23], [7.39, 5.94, 1.66], [2.58, 2.4, 2.03], [5.77, 9.65, 9.14], [8.63, 6.44, 6.4], [9.64, 3.35, 2.43], [7.4, 3.08, 3.5], [8.69, 4.28, 0.04], [4.73, 7.94, 7.57], [5.05, 4.64, 2.99], [5.7, 10.5, 3.55], [3.71, 1.84, 6.66], [8.8, 10.47, 9.45], [6.86, 10.16, 0.9], [10.65, 1.08, 3.47], [9.86, 8.67, 7.93], [4.89, 4.33, 6.02], [5.92, 6.58, 10.32], [10.21, 6.01, 1.4], [7.39, 8.06, 8.31], [1.29, 7.52, 4.89], [1.2, 9.44, 3.22], [6.97, 3.76, 8.58], [3.18, 4.91, 1.33], [2.55, 2.15, 9.71], [2.64, 3.92, 4.73], [5.12, 10.36, 6.24], [1.87, 7.26, 1.74], [3.25, 0.08, 8.31], [8.86, 6.23, 9.12], [6.19, 5.88, 7.67], [6.36, 5.85, 4.75], [7.21, 8.45, 3.29], [6.46, 8.02, 5.74], [0.66, 9.1, 0.33], [9.1, 1.79, 7.19], [1.23, 4.64, 2.86], [0.04, 10.25, 5.84], [1.3, 2.15, 6.33], [2.93, 0.11, 4.91], [7.89, 10.3, 6.88], [9.71, 3.07, 4.88], [5.58, 4.16, 0.24], [4.97, 1.24, 10.46], [0.43, 3.37, 0.41], [3.62, 9.17, 2.9], [3.64, 8.55, 10.68], [4.57, 2.51, 3.91], [10.54, 0.97, 0.38], [9.54, 8.37, 4.9], [9.35, 9.59, 2.18], [4.09, 7.67, 4.83], [0.59, 0.35, 8.14], [6.24, 1.94, 5.62], [2.33, 0.1, 0.91], [1.56, 4.19, 7.66], [8.97, 8.13, 10.54], [8.4, 0.18, 4.19], [1.29, 5.75, 10.0], [7.86, 1.88, 10.32], [3.27, 5.8, 6.75], [2.08, 9.14, 6.49]], "Si": [[8.83, 7.86, 8.93]], "Ta": [[10.6, 3.42, 6.55], [3.06, 3.7, 6.48], [5.07, 6.43, 6.21], [6.1, 3.82, 4.53], [6.64, 0.47, 10.09], [4.74, 0.81, 4.84], [6.35, 9.31, 7.22], [1.63, 1.84, 0.49], [10.32, 10.08, 3.94], [9.31, 2.63, 0.69]], "Ti": [[8.76, 6.05, 0.42], [8.9, 1.91, 3.59], [7.3, 2.37, 7.17], [0.35, 8.19, 6.33], [4.16, 1.6, 8.82], [9.53, 10.68, 7.78], [8.14, 7.15, 4.75], [8.11, 5.22, 7.59], [7.5, 10.2, 2.64], [9.85, 9.81, 0.37], [3.18, 3.84, 2.91], [10.32, 4.63, 3.79], [5.67, 5.63, 1.48], [5.29, 8.36, 3.5], [2.52, 8.8, 4.58], [2.07, 5.89, 8.34], [4.84, 7.8, 9.48]]}}, "density": {"method": "The volume that VASP's r²SCAN+rVV10 gave after the learned potential's quench.", "known_error": "It was 4% from the measured density (root mean square) in 45 oxide glasses and dense films.", "g_per_cm3": 5.56}, "thermal_conductivity": {"method": "Calculated by the harmonic theory of Allen and Feldman, in r²SCAN+rVV10 without spin, by our plane-wave PAW DFT code. That relaxed the cell's atoms again at its volume, to 0.003 eV/Å, and found its force constants by perturbation theory, at 500 eV and Γ. They were interpolated to 4×4×4 wavevectors, with the long-ranged forces of the Born charges. A mode's diffusivity sums its couplings to the others by the heat flux, and we gave that sum's delta function a Gaussian's standard deviation of 1.2 meV, which is four spacings of the lower half of the modes. The modes have Bose–Einstein statistics, and the structure is frozen at every temperature. Anharmonicity, the long free paths of sound waves, any electrons' heat and a film's interfaces are left out.", "known_error": "It usually reads low, and it failed its check on films. For about 55 bulk oxide glasses at room temperature, it gave a median 0.8 of the measured value, and 0.65 to 1.1 for eight in ten. About a quarter of those were measured as diffusivities, which we multiplied by our own heat capacities. For 19 oxide and nitride films the median was 0.8 too, but that range was 0.5 to 1.6, and it predicted the changes between one laboratory's films no better than assuming none. In–Zn and In–Ga–Zn oxides read 0.45 to 0.75, and no oxide of Hf or Zr could be checked. Other temperatures are nearly unchecked, and the cold values can be much lower still, as Si₃N₄'s was at 100 K.", "at_300_k_w_per_m_k": 0.933, "along_x_y_and_z_at_300_k_w_per_m_k": [0.964, 0.986, 0.848], "by_temperature_w_per_m_k": {"100 K": 0.43, "150 K": 0.618, "200 K": 0.757, "250 K": 0.858, "300 K": 0.933, "400 K": 1.03, "500 K": 1.08, "600 K": 1.12}}, "dielectric_response": {"method": "Perturbation theory in r²SCAN+rVV10 by our DFT code, on a shifted 2×2×2 mesh, with the ions' part from the harmonic modes at Γ. One soft mode can dominate that part in a cell.", "known_error": "These weren't themselves checked against measurements. In 356 oxide cells both constants were a median 2% above those of a method in VASP, whose static constant erred by about 25% against measured oxides. That one was 1.6 to 1.8 times too high for five of nine films with much La or Zr, and only 0.4 to 0.6 of the four highest measured constants, those of Nb₂O₅, SrTa₂O₆, LaLuO₃ and a bismuth borate.", "electronic_dielectric_constant": 5.17, "static_dielectric_constant": 27.4, "mean_born_charges_e": {"Nb": 6.74, "O": -2.61, "Si": 3.77, "Ta": 6.35, "Ti": 5.35}}, "run_times": ["r²SCAN+rVV10 relaxation, perturbation theory with a field and Allen–Feldman sums in our DFT code (103 atoms): 551 s on 16 vCPUs (AMD EPYC)."]}